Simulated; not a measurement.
{"formula": "SrSi2O5", "space_group": "Cmce", "property": "lattice thermal conductivity", "of": {"temperature_K": 300}, "method": {"name": "the phonons' Boltzmann equation with three-phonon, four-phonon and isotope scattering, and wave-like tunnelling between branches, on forces from r²SCAN", "program": "The DFT code, phono3py 4.13 and FourPhonon 1.3, with our own scripts for the force constants", "known_error": "In our test of r²SCAN near 300 K on 44 crystals that are bonded in three dimensions, it lay typically 13% above single crystals' measured values and 50% above polycrystals', and one in ten was off by a factor of 2."}, "notes": ["The conductivity is a mean over directions, for the perfect lattice as it is at 0 K, whether or not that survives to this temperature.", "The force constants were fitted to the forces in 46 randomly displaced supercells, with Born charges found by perturbation theory with r²SCAN.", "The strongest bonds set the cubic forces' share, which says little of a loosely held atom.", "The carriers' medians are weighted by the heat that each mode carries, and that of the free path needn't be the product of the other two. These medians follow whichever modes still carry the heat, so more scattering can raise them.", "Branches are counted from the lowest at each wavevector.", "The phonons' mesh has 210 wavevectors, and a listed mode's share of the heat is that of all its equivalent wavevectors together. The modes nearest Γ also stand for the longer waves that the mesh misses, so their shares, and those of the lowest frequencies, depend on the mesh.", "Tunnelling between branches is in the conductivity, and is left out of the shares of the heat and of the medians.", "The grains' walls are taken to scatter every phonon.", "An element's sites are numbered in the order in which the structure lists them.", "Wavevectors q are in the reciprocal axes of the conventional cell.", "The remaining notes are on the crystal's structure and ground state.", "The gap in r²SCAN is typically 20 to 30% too narrow, by our tests."], "caution": "Some of these results are doubtful; see the notes after them.", "structure": {"cell": {"a": 5.242, "b": 9.29, "c": 13.467}, "sites": [["Sr", "8f", 0, 0.1591, 0.0836], ["Si", "8f", 0, 0.008, 0.6381], ["Si", "8f", 0, 0.1764, 0.8172], ["O", "8e", 0.25, 0.2515, 0.25], ["O", "8f", 0, 0.0144, 0.7569], ["O", "8f", 0, 0.1626, 0.3977], ["O", "16g", 0.2455, 0.0924, 0.9066]], "relaxed_in": "r²SCAN", "starting_structure": "a measured one from the Crystallography Open Database"}, "values": {"conductivity_W_per_m_K": 6.1, "conductivity_by_axis_W_per_m_K": null, "isotopically_pure_conductivity_W_per_m_K": 6.1, "conductivity_in_100_nm_grains_W_per_m_K": 4.4, "frequency_below_which_heat_is_carried_in_100_nm_grains_cm-1": {"50%": 128, "90%": 424}, "percent_of_heat_by_the_lowest_three_branches_in_100_nm_grains": 29, "lattice_thermal_diffusivity_mm2_per_s": 2.3, "isochoric_heat_capacity_MJ_per_m3_K": 2.62, "heat_carriers": {"median_free_path_nm": 25, "median_speed_km_per_s": 3.6, "median_lifetime_ps": 7.3, "percent_of_heat_capacity_that_carries_half_the_heat": 0.77}, "frequency_below_which_heat_is_carried_cm-1": {"50%": 89, "90%": 354}, "percent_of_heat_by_frequency_cm-1": {"0 to 100": 55, "100 to 200": 19, "200 to 300": 11, "300 to 400": 7, "400 to 500": 3, "500 to 600": 2, "over 600": 3}, "percent_of_heat_by_branch": {"1": 17, "2": 14, "3": 9, "4": 8, "5": 7, "6": 4, "7 to 96": 41}, "modes_that_carry_the_most_heat": [{"branch": 3, "at": "q = (0, 1/5, 0)", "equivalent_wavevectors": 2, "frequency_cm-1": 62, "speed_km_per_s": 8.2, "lifetime_ps": 24, "percent_of_heat": 5.3}, {"branch": 4, "at": "q = (0, 1/5, 1/3)", "equivalent_wavevectors": 4, "frequency_cm-1": 70, "speed_km_per_s": 5.9, "lifetime_ps": 15, "percent_of_heat": 3.6}, {"branch": 1, "at": "q = (0, 1/5, 0)", "equivalent_wavevectors": 2, "frequency_cm-1": 25, "speed_km_per_s": 3.7, "lifetime_ps": 82, "percent_of_heat": 3.6}, {"branch": 4, "at": "q = (1/7, 0, 0)", "equivalent_wavevectors": 2, "frequency_cm-1": 84, "speed_km_per_s": 8.3, "lifetime_ps": 11, "percent_of_heat": 3.4}, {"branch": 2, "at": "q = (1/7, 1/5, 1/3)", "equivalent_wavevectors": 8, "frequency_cm-1": 66, "speed_km_per_s": 4.5, "lifetime_ps": 12, "percent_of_heat": 2.9}, {"branch": 5, "at": "q = (1/7, 0, 1/3)", "equivalent_wavevectors": 4, "frequency_cm-1": 89, "speed_km_per_s": 7.1, "lifetime_ps": 7.5, "percent_of_heat": 2.7}, {"branch": 2, "at": "q = (1/7, 1/5, 0)", "equivalent_wavevectors": 4, "frequency_cm-1": 61, "speed_km_per_s": 4.8, "lifetime_ps": 14, "percent_of_heat": 2.3}, {"branch": 1, "at": "q = (0, 0, 1/3)", "equivalent_wavevectors": 2, "frequency_cm-1": 26, "speed_km_per_s": 3.0, "lifetime_ps": 58, "percent_of_heat": 2.2}], "heat_capacity_weighted_anharmonic_linewidth_percent_of_frequency": 1.6, "cubic_forces_at_classical_thermal_displacements_percent_of_harmonic": 11, "four_phonon_percent_of_heat_carrying_phonons_scattering": 6, "tunnelling_percent_of_conductivity": 8}, "ground_state": {"method": "r²SCAN", "program": "dft", "energy_above_hull_meV_per_atom": 117, "magnetic_order": "none"}, "notes_on_the_results": {"notes": ["The values by direction aren't settled, since the mesh of phonons is too coarse for them.", "The conductivity would be 6% higher without four-phonon scattering, and unchanged in the relaxation-time approximation.", "Our own correction for the longest sound waves, which phono3py's mesh samples poorly, gives 15% of the conductivity.", "Tunnelling isn't calculated again for the mean values without four-phonon scattering, with one isotope of each element and in grains, but is held at 0.46 W/(m K).", "By the fitted force constants, the lowest optical mode at Γ is 60 cm⁻¹, moving the atoms mostly along b, with 38% of its kinetic energy on O (13% on O4), 34% on Sr and 28% on Si (15% on Si2 and 13% on Si1); and the lowest mode of the waves that double the cell, at q = (0, 0, 1/2), is 37 cm⁻¹, moving the atoms mostly along b, with 38% of its kinetic energy on Sr, 36% on O (14% on O4) and 26% on Si (13% on Si2 and 13% on Si1). Under 40 cm⁻¹ the fit can be off by tens of cm⁻¹, and can hide a weak instability.", "A separate calculation of its harmonic spectrum, by frozen waves, found no imaginary mode at its own wavevectors.", "The remaining notes are on the crystal's structure and ground state.", "Learned potentials relaxed some other structures of this formula and put them higher, and DFT didn't calculate them, so one may still be lower."]}, "run_times": {"this_property": ["Drawing of randomly displaced supercells: 3 s on 4 vCPUs (AMD EPYC).", "r²SCAN single point, 50 runs: from 8 s (96 atoms, 4 k-points) to 41 s (160 atoms, 2×2×2 k-mesh) on 16 vCPUs (AMD EPYC), summing to 12 min.", "r²SCAN DFPT permittivity and Born charges with their ground state (32 atoms, 30 k-points, further k-points of its own for the field's response): 20 s on 16 vCPUs (AMD EPYC).", "phono3py and FourPhonon, phonon Boltzmann transport with three-phonon scattering and randomly sampled four-phonon processes, after a fit of force constants to given forces (32 atoms, 210 three-phonon q-points): 6.5 min on 16 vCPUs (AMD EPYC).", "Together these used 4.9 vCPU-hours."]}}